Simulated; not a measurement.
{"formula": "AgGaTeSe", "space_group": "I2_12_12_1", "property": "surface energy and band edges", "of": {"face": "(1 0 1)", "terminations": ["Te, with Ga at 0.57 Å beneath it as cut", "Ag, with Se at 0.76 Å beneath it as cut"]}, "method": {"name": "r²SCAN+rVV10 on a slab, with HSE06 for the band edges that are marked so", "program": "dft", "known_error": "In our tests on ten faces, ionisation energies were on average 0.4 eV off in HSE06 and 0.8 in r²SCAN, and up to 1.1 and 1.7 too low (MgO), and seven faces' affinities 0.3 and 0.4 eV off on average, and up to 0.9 and 1.2; the surface energy is untested."}, "notes": ["The cut breaks 4.9 Ag–Te (2.76 Å), 2.5 Ag–Se (2.67 Å) and 2.5 Ga–Se (2.44 Å) bonds per nm², for the two new faces together.", "The slab's two sides differ, so its energy and stress are their means, and any pair of numbers is in the order of the terminations.", "The slab is bare and stoichiometric. A learned potential (PET-OMat) chose its cut and starting positions, from which r²SCAN+rVV10 relaxed it, with its middle held. A reconstruction may have been missed.", "The remaining notes are on the crystal's structure and ground state.", "r²SCAN+rVV10 puts Cu's and Ag's filled d levels too high, so such a compound's gap is typically 0.6 to 1.1 eV too narrow, and can close.", "With spin–orbit coupling a gap in r²SCAN+rVV10 is usually too narrow, so it needn't be nearer the real one than the gap without."], "caution": "Some of these results are doubtful; see the notes after them.", "structure": {"cell": {"a": 6.056, "b": 6.284, "c": 11.436}, "sites": [["Ag", "4c", 0, 0.25, 0.1086], ["Ga", "4c", 0, 0.25, 0.6192], ["Te", "4a", 0.7381, 0, 0.25], ["Se", "4b", 0.25, 0.9623, 0]], "relaxed_in": "r²SCAN+rVV10", "starting_structure": "a calculated one from the Materials Project", "slab": {"atoms": 32, "thickness_A": 21.4, "surface_cell": {"a": 6.28, "b": 7.19, "gamma": 115.9}}}, "values": {"mean_surface_energy_J_per_m2": 0.46, "ionisation_energy_eV": [5.43, 5.33], "electron_affinity_eV": [4.62, 4.52], "ionisation_energy_hse06_eV": [5.73, 5.6], "electron_affinity_hse06_eV": [4.41, 4.28], "mean_tensile_surface_stress_averaged_over_directions_N_per_m": 0.1, "outer_atoms_move_out_from_slab_middle_A": [{"Te": -0.03}, {"Ag": -1.0}]}, "ground_state": {"method": "r²SCAN+rVV10", "program": "dft", "energy_above_hull_meV_per_atom": 15, "magnetic_order": "none"}, "notes_on_the_results": {"notes": ["Relaxing forms new Ag–Ag bonds of 2.87 Å.", "It moves Ag atoms by up to 1.1 Å, so the values are of a face that has rearranged, and may no longer end as it was cut.", "The values leave out spin–orbit coupling, which takes the crystal's gap from 0.81 to 0.67 eV, and can move both band edges."]}, "run_times": {"this_property": ["The learned potential PET-OMat, first guess at the structure, which DFT may not use (8 atoms): 9 s on 4 vCPUs (Intel Xeon).", "The learned potential PET-OMat, screening and relaxations of candidate slabs, 3 runs (at most 128 atoms): from 42 s (1 face) to 4.7 min (14 faces) on 16 vCPUs, summing to 7.2 min.", "r²SCAN+rVV10 single point, 10 runs (cell with vacuum): from 22 s (24 atoms, 9 k-points) to 2.2 min (40 atoms, 16 k-points) on 16 vCPUs, summing to 8.6 min.", "r²SCAN+rVV10 single point, 5 runs: from 24 s (8 atoms, 128 k-points) to 2.1 min (24 atoms, 20 k-points, cell with vacuum) on 4 vCPUs, summing to 5.6 min.", "r²SCAN+rVV10 relaxation in a fixed cell (24 atoms, 16 k-points, cell with vacuum, 7 steps): 3.1 min on 4 vCPUs (AMD EPYC).", "r²SCAN+rVV10 relaxation in a fixed cell, 4 runs (16 k-points, cell with vacuum): from 81 s (32 atoms, 5 steps) to 4.2 min (40 atoms, 7 steps) on 16 vCPUs (Intel Xeon), summing to 8.9 min.", "r²SCAN+rVV10 relaxation in a fixed cell (24 atoms, 16 k-points, cell with vacuum, 6 steps): 5 s on one H100 GPU.", "r²SCAN+rVV10 single point with band energies, 3 runs (bands at 20 k-points, cell with vacuum): from 93 s to 3.3 min (both of those: 32 atoms, 20 k-points) on 16 vCPUs (Intel Xeon), summing to 7.7 min.", "r²SCAN+rVV10 single point with band energies, 2 runs (8 atoms, bands at 1 k-point): 19 s (75 k-points) and 30 s (5×5×5 k-mesh) on 4 vCPUs (Intel Xeon).", "HSE06 single point with band energies (8 atoms, 75 k-points, bands at 3 k-points): 43 s on 16 vCPUs (AMD EPYC).", "HSE06 single point, 3 runs (24 atoms, 9 k-points, cell with vacuum): 76 s to 3.1 min each on 16 vCPUs (Intel Xeon), summing to 6.4 min.", "Together these used 11 vCPU-hours and 5 s of an H100.", "These runs were for 3 cuts of its faces together."]}}